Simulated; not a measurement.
{"formula": "C4H16Cl6N2Ti", "space_group": "Pnnm", "property": "orbital make-up of the electronic states", "method": {"name": "r²SCAN+rVV10, with Löwdin's projections of the states", "program": "our DFT code", "known_error": "In our tests on 61 crystals, our DFT code and VASP agreed within 0.05 eV on a centre and 1 point on a share nine times in ten, but another choice of orbitals often changes a share by 10 to 60% of itself, and typically moves a centre by 0.1 eV, or by 0.3 for an early metal's d and 0.7 for a metal's p."}, "notes": ["Our DFT code projects the states on free atoms' orbitals, made orthogonal by Löwdin's method, and our own script averages over energy, so counts and shares are approximate.", "A shell's centre is the mean energy of the middle 80% of its filled states, over all its element's atoms, and its marks are the means around their 10% and 90% points. Its count includes its share of the bonds, so a formally empty shell has one too.", "Energies are from the valence-band top, and states are counted down to −12 eV. A shell may have gaps between its marks, so its centre is a mean and needn't be a level. Weight in a distant band can pull a mark far out, and the centre too.", "The shares of the highest filled and the lowest empty state are means over any states that are degenerate with them. Those within 0.3 eV can differ, since a flatter band nearby can outweigh that state.", "The rest of the states lies in shells that aren't named, such as most elements' outer s, or in no orbital, as between the atoms. Most metals' empty p shells aren't projected on, so their neighbours' counts and shares take in part of that weight.", "The remaining notes are on the crystal's structure and ground state.", "In a crystal of molecules, the gap in r²SCAN+rVV10 was typically 35 to 45% narrower than by G₀W₀ in our tests."], "caution": "Some of these results are doubtful; see the notes after them.", "structure": {"cell": {"a": 7.136, "b": 14.124, "c": 6.953}, "sites": [["N", "4g", 0.3215, 0.3654, 0], ["H", "4g", 0.0555, 0.4291, 0], ["H", "4g", 0.4339, 0.7168, 0], ["H", "8h", 0.0715, 0.32, 0.1283], ["H", "8h", 0.1284, 0.7333, 0.3725], ["H", "8h", 0.136, 0.9039, 0.3824], ["Ti", "2a", 0, 0, 0], ["C", "4g", 0.1144, 0.3583, 0], ["C", "4g", 0.4157, 0.272, 0], ["Cl", "4g", 0.1734, 0.8584, 0], ["Cl", "8h", 0.1973, 0.0618, 0.2397]], "relaxed_in": "r²SCAN+rVV10", "starting_structure": "a measured one from the Crystallography Open Database"}, "values": {"filled_shells": {"N 2p": {"electrons_per_atom": 3.5, "centre_eV": -6.96, "lower_mark_eV": -10.1, "upper_mark_eV": -3.5}, "H 1s": {"electrons_per_atom": 0.6, "centre_eV": -5.17, "lower_mark_eV": -10.4, "upper_mark_eV": -3.3}, "Ti 3d": {"electrons_per_atom": 2.2, "centre_eV": -2.31, "lower_mark_eV": -2.6, "upper_mark_eV": -2.0}, "C 2p": {"electrons_per_atom": 3.1, "centre_eV": -4.44, "lower_mark_eV": -7.3, "upper_mark_eV": -3.2}, "Cl 3p": {"electrons_per_atom": 5.5, "centre_eV": -1.33, "lower_mark_eV": -2.6, "upper_mark_eV": -0.2}}, "shares_within_0.3_eV_of_the_valence_band_top_percent": {"Cl 3p": 99, "C 2p": 1}, "shares_within_0.3_eV_of_the_conduction_band_bottom_percent": {"Ti 3d": 81, "Cl 3p": 17, "the rest": 2}, "shares_of_the_highest_filled_state_percent": {"Cl 3p": 99}, "shares_of_the_lowest_empty_state_percent": {"Ti 3d": 82, "Cl 3p": 15, "H 1s": 1, "the rest": 3}}, "ground_state": {"method": "r²SCAN+rVV10", "program": "our DFT code", "energy_above_hull_meV_per_atom": 60, "magnetic_order": "none"}, "notes_on_the_results": {"notes": ["What a shell has below the lowest energy that is counted, as in the 2s bands of N, O and F, is left out, so its count can be short. That limit may run through a band here, so the marks and centres of N 2p and H 1s may depend on it."]}, "run_times": {"this_property": ["Our DFT code, r²SCAN+rVV10 single point with density of states (58 atoms, 48 k-points, 256-point k-mesh for the density of states): 1.7 min on 16 vCPUs (AMD EPYC)."]}}